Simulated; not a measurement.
{"formula": "Rb2ScSe3", "space_group": "Cmcm", "property": "electric field gradients and quadrupole couplings", "method": {"name": "r²SCAN+rVV10", "program": "dft", "known_error": "In our tests on 74 crystals, 83 quadrupole couplings of various elements lay typically 10% from the measured ones, and within 25% four times in five, though small ones can be far off."}, "notes": ["The gradients are for atoms at rest. Vzz is the tensor's principal value of largest size. A coupling is the size of eQVzz/h, for the isotope's tabulated quadrupole moment Q (Stone, IAEA, INDC(NDS)-0833, 2021). A site's number counts its element's sites in the structure's order."], "caution": "Some of these results are doubtful; see the notes after them.", "values": {"sites": {"Rb": {"Vzz_1e21_V_per_m2": 2.24, "asymmetry": 0.37, "isotope": "87Rb", "quadrupole_coupling_size_MHz": 7.23, "highest_NQR_line_MHz": 3.7}, "Sc": {"Vzz_1e21_V_per_m2": 2.05, "asymmetry": 0.2, "Vzz_axis": "along c", "isotope": "45Sc", "quadrupole_coupling_size_MHz": 10.9, "highest_NQR_line_MHz": 2.33}, "Se1": {"Vzz_1e21_V_per_m2": -6.17, "asymmetry": 0.02}, "Se2": {"Vzz_1e21_V_per_m2": 30.5, "asymmetry": 0.03}}}, "structure": {"cell": {"a": 13.11, "b": 9.753, "c": 6.078}, "sites": [["Rb", "8g", 0.1455, 0.1595, 0.25], ["Sc", "4c", 0, 0.6031, 0.25], ["Se", "4c", 0, 0.8558, 0.25], ["Se", "8e", 0.352, 0, 0]], "relaxed_in": "r²SCAN+rVV10", "starting_structure": "a calculated one from the Alexandria database"}, "ground_state": {"method": "r²SCAN+rVV10", "program": "dft", "energy_above_hull_meV_per_atom": 76, "magnetic_order": "none"}, "notes_on_the_results": {"notes": ["At Rb, Se1 and Se2, a coarser mesh of k-points may change the gradient by up to a quarter, or by 0.04 × 10²¹ V/m² where it is small."]}, "run_times": {"this_property": ["r²SCAN+rVV10 single point with electric field gradients, 2 runs (12 atoms): 15 s (240 k-points) and 19 s (480 k-points) on 16 vCPUs (Intel Xeon)."]}}